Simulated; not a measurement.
{"formula": "SrMg2Al2N4", "space_group": "Cm", "property": "phonon spectrum", "method": {"name": "harmonic phonons by finite displacements in r²SCAN", "program": "The DFT code for the forces and phonopy 4.13 for the interpolation, with our own scripts for the force constants and sums", "known_error": "In our tests of r²SCAN on insulators without moments, the highest optical frequency at Γ, without any longitudinal shift, was typically 1.3% from the measured one (91 crystals) and the entropy at 298 K 1.2% (62), with nine in ten within about 6 and 4%, but one soft polar mode was 30% too low."}, "notes": ["The force constants are from frozen waves at 6 distinct wavevectors, on a superlattice that is at least 6 Å across.", "The LO–TO splitting is from Born charges and ε∞ found by perturbation theory with r²SCAN.", "The optical frequencies at Γ are without the shift of the longitudinal modes.", "On a superlattice under 10 Å across the displacements may be off by 5% or more, since it has few of the long waves on which they rest.", "The sums over the modes are given whether or not the crystal survives to each temperature, and leave out anharmonicity and thermal expansion.", "An instability between the calculated wavevectors could be missed, as could a weak one to a uniform strain.", "The Debye temperature is that of a Debye spectrum with the same mean frequency, and can lie far from the usual one, which rests on the sound waves.", "The dispersion's lines are in the reciprocal axes of the conventional cell, and run from Γ up to the wave that doubles the primitive cell. A point with * is interpolated, which is least sure for the lowest branches, and can make a real mode imaginary. At ζ = 0 the longitudinal modes have their shift for that direction. On a superlattice under 10 Å across, a low mode with * can be off by half or more, as one was in our test of HfVGe.", "Wavevectors q are in the reciprocal axes of the conventional cell.", "The remaining notes are on the crystal's structure and ground state.", "The gap in r²SCAN is typically 20 to 30% too narrow, by our tests."], "caution": "The crystal's structure or ground state is in some doubt; see the notes after the results.", "values": {"has_imaginary_modes": false, "highest_frequency_cm-1": 815, "optical_frequencies_at_gamma_cm-1": [110, 134, 159, 201, 250, 271, 323, 327, 332, 355, 397, 417, 489, 507, 538, 547, 557, 561, 582, 586, 636, 667, 700, 775], "highest_longitudinal_frequency_at_gamma_cm-1": 815, "frequencies_at_zone_boundary_cm-1": {"q = (0, 0, 1/2)": [80, 101, 140, 150, 163, 193, 222, 231, 262, 283, 325, 342, 345, 381, 399, 495, 523, 549, 553, 557, 571, 580, 586, 655, 704, 757, 798], "q = (1, 0, 1/2)": [81, 98, 142, 165, 176, 183, 211, 240, 268, 297, 320, 323, 347, 354, 415, 477, 535, 550, 555, 560, 582, 586, 586, 651, 691, 758, 809], "q = (1, 0, 0)": [85, 127, 130, 151, 184, 186, 198, 256, 282, 287, 312, 345, 362, 383, 403, 460, 464, 534, 550, 556, 580, 586, 598, 651, 710, 768, 794], "q = (1/2, 1/2, 0)": [109, 121, 163, 213, 215, 270, 280, 290, 328, 338, 352, 397, 407, 424, 448, 484, 503, 517, 528, 574, 597, 612, 626, 656, 685, 694, 736], "q = (1/2, 1/2, 1/2)": [110, 119, 166, 210, 224, 258, 277, 300, 312, 346, 369, 390, 405, 412, 461, 475, 504, 514, 529, 583, 596, 608, 630, 651, 678, 703, 733]}, "dispersion_cm-1": {"(ζ, 0, 0)": {"ζ = 0": [0, 0, 0, 110, 156, 164, 201, 250, 283, 327, 327, 332, 373, 397, 423, 490, 513, 538, 547, 557, 582, 582, 586, 667, 690, 750, 814], "ζ = 1/2*": [75, 86, 125, 136, 156, 209, 216, 241, 257, 296, 310, 351, 357, 388, 405, 472, 516, 541, 549, 557, 580, 586, 591, 655, 697, 760, 804], "ζ = 1": [85, 127, 130, 151, 184, 186, 198, 256, 282, 287, 312, 345, 362, 383, 403, 460, 464, 534, 550, 556, 580, 586, 598, 651, 710, 768, 794]}, "(0, ζ, 0)": {"ζ = 0": [0, 0, 0, 134, 136, 159, 201, 250, 271, 323, 327, 332, 355, 397, 417, 489, 507, 538, 547, 561, 574, 583, 636, 667, 700, 774, 775], "ζ = 1/2*": [112, 122, 169, 207, 242, 274, 287, 308, 315, 325, 346, 376, 401, 412, 454, 492, 500, 522, 524, 584, 600, 603, 628, 660, 682, 694, 733], "ζ = 1": [85, 127, 130, 151, 184, 186, 198, 256, 282, 287, 312, 345, 362, 383, 403, 460, 464, 534, 550, 556, 580, 586, 598, 651, 710, 768, 794]}, "(0, 0, ζ)": {"ζ = 0": [0, 0, 0, 110, 147, 172, 201, 250, 303, 325, 327, 332, 357, 402, 419, 493, 511, 547, 547, 557, 577, 582, 586, 654, 698, 760, 803], "ζ = 1/4*": [61, 73, 106, 120, 149, 180, 217, 227, 291, 308, 326, 339, 358, 372, 422, 492, 518, 548, 550, 557, 573, 581, 586, 655, 701, 758, 801], "ζ = 1/2": [80, 101, 140, 150, 163, 193, 222, 231, 262, 283, 325, 342, 345, 381, 399, 495, 523, 549, 553, 557, 571, 580, 586, 655, 704, 757, 798]}}, "density_of_states": {"bin_width_cm-1": 50, "percent_of_modes": [0, 2, 8, 5, 9, 7, 8, 8, 6, 8, 7, 11, 7, 5, 4, 4, 0]}, "mean_frequency_cm-1": 417, "mean_frequency_by_element_cm-1": {"Sr": 133, "Mg": 357, "Al": 414, "N": 520}, "debye_temperature_of_the_mean_frequency_K": 800, "widest_gap_cm-1": 0, "zero_point_energy_meV_per_atom": 77.6, "vibrational_free_energy_meV_per_atom": {"50 K": 78, "100 K": 77, "200 K": 70, "298 K": 58, "600 K": -14, "1000 K": -164}, "vibrational_entropy_J_per_K_mol_atoms": {"50 K": 0.6, "100 K": 2.9, "200 K": 9.2, "298 K": 15.3, "600 K": 29.7, "1000 K": 41.6}, "isochoric_heat_capacity_J_per_K_mol_atoms": {"50 K": 1.6, "100 K": 5.5, "200 K": 13.0, "298 K": 17.7, "600 K": 22.6, "1000 K": 24.1}, "isochoric_specific_heat_at_298_K_J_per_g_K": 0.645, "mean_on_site_force_constant_N_per_m": {"Sr": 109, "Mg": 211, "Al": 310, "N": 248}, "rms_displacement_along_one_axis_at_298_K_Å": {"Sr": 0.079, "Mg": 0.069, "Al": 0.06, "N": 0.068}, "rms_displacement_along_one_axis_at_0_K_Å": {"Sr": 0.04, "Mg": 0.048, "Al": 0.043, "N": 0.053}, "rms_displacement_by_axis_at_298_K_Å": {"Sr": {"a": 0.077, "b": 0.078, "c": 0.077}, "Mg": {"a": 0.07, "b": 0.065, "c": 0.072}, "Al": {"a": 0.059, "b": 0.06, "c": 0.059}, "N": {"a": 0.07, "b": 0.065, "c": 0.069}}}, "structure": {"cell": {"a": 11.489, "b": 3.316, "c": 8.168, "beta": 134.59}, "sites": [["Sr", "2a", 0, 0, 0], ["Mg", "2a", 0.1788, 0, 0.5511], ["Mg", "2a", 0.6438, 0, 0.8252], ["Al", "2a", 0.3765, 0, 0.1855], ["Al", "2a", 0.8151, 0, 0.4577], ["N", "2a", 0.2653, 0, 0.871], ["N", "2a", 0.4005, 0, 0.6285], ["N", "2a", 0.5988, 0, 0.347], ["N", "2a", 0.7996, 0, 0.2108]], "relaxed_in": "r²SCAN", "starting_structure": "a calculated one, made by putting other elements into a structure from the Materials Project or the Crystallography Open Database and relaxing it with the learned potential PET-OMat"}, "ground_state": {"method": "r²SCAN", "program": "dft", "energy_above_hull_meV_per_atom": 14, "magnetic_order": "none"}, "notes_on_the_results": {"notes": ["The zone's boundary is listed only where a wave doubles the cell. The softest mode there has 94% of its kinetic energy on Sr, and moves the atoms mostly along b. Sr moves furthest.", "The spectrum has no gap wider than 6 cm⁻¹.", "The remaining notes are on the crystal's structure and ground state.", "The crystal lies 14 meV per atom above another structure of this formula, one from our own calculations in space group P4/m."]}, "run_times": {"this_property": ["r²SCAN single point, 145 runs: from 10 s (9 atoms, 128 k-points) to 33 s (18 atoms, 64 k-points) on 4 vCPUs (AMD EPYC), summing to 54 min.", "r²SCAN DFPT permittivity and Born charges with their ground state (9 atoms, 81 k-points, further k-points of its own for the field's response): 14 s on 16 vCPUs (AMD EPYC).", "phonopy, phonon spectrum and thermal properties from given force constants (9 atoms): 4 s on 4 vCPUs (AMD EPYC).", "phonopy, phonon density of states from given force constants (9 atoms): 2 s on 4 vCPUs (AMD EPYC).", "phonopy, phonon dispersion from given force constants (9 atoms): 2 s on 4 vCPUs (AMD EPYC).", "Together these used 3.7 vCPU-hours."]}}